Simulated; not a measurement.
{"formula": "Ta3AlC2", "space_group": "P6_3/mmc", "property": "electric field gradients and quadrupole couplings", "method": {"name": "r²SCAN", "program": "dft", "known_error": "In our tests on 74 crystals, 83 quadrupole couplings of various elements lay typically 10% from the measured ones, and within 25% four times in five, though small ones can be far off."}, "notes": ["The gradients are for atoms at rest. Vzz is the tensor's principal value of largest size. A coupling is the size of eQVzz/h, for the isotope's tabulated quadrupole moment Q (Stone, IAEA, INDC(NDS)-0833, 2021). A site's number counts its element's sites in the structure's order.", "Spin–orbit coupling is left out, which can move the gradients at and beside Ta. In our tests it moved some heavy elements' by next to nothing, and Bi's in Bi₂Se₃ by over half."], "caution": "Some of these results are doubtful; see the notes after them.", "values": {"sites": {"Ta1": {"Vzz_1e21_V_per_m2": -1.67, "asymmetry": 0.0, "isotope": "181Ta", "quadrupole_coupling_size_MHz": 128, "highest_NQR_line_MHz": 27.5}, "Ta2": {"Vzz_1e21_V_per_m2": 12.1, "asymmetry": 0.0, "isotope": "181Ta", "quadrupole_coupling_size_MHz": 925, "highest_NQR_line_MHz": 198}, "Al": {"Vzz_1e21_V_per_m2": -3.98, "asymmetry": 0.0, "Vzz_axis": "along c", "isotope": "27Al", "quadrupole_coupling_size_MHz": 14.1, "highest_NQR_line_MHz": 4.23}, "C": {"Vzz_1e21_V_per_m2": -0.16, "asymmetry": 0.0}}}, "structure": {"cell": {"a": 3.087, "c": 19.203}, "sites": [["Ta", "2a", 0, 0, 0], ["Ta", "4f", "1/3", "2/3", 0.1342], ["Al", "2b", 0, 0, 0.25], ["C", "4f", "1/3", "2/3", 0.5682]], "relaxed_in": "r²SCAN", "starting_structure": "a measured one from the Crystallography Open Database"}, "ground_state": {"method": "r²SCAN", "program": "dft", "energy_above_hull_meV_per_atom": 0, "magnetic_order": "none"}, "notes_on_the_results": {"notes": ["By Löwdin's projections, Al's p orbital along the axis of Vzz holds 0.97 electrons, and the two across it 0.67 each on average. These counts move charge from anions to cations, so they compare only between sites with like neighbours, and to about 0.03 electron. They can explain a change of tens of percent in a gradient, but no smaller one.", "At Ta1, Ta2 and C, a coarser mesh of k-points may change the gradient by up to a quarter, or by 0.04 × 10²¹ V/m² where it is small."]}, "run_times": {"this_property": ["r²SCAN single point with electric field gradients (12 atoms, 1,764 k-points): 9 s on 16 vCPUs (AMD EPYC).", "r²SCAN single point with electric field gradients (12 atoms, 768 k-points): 5 s on 4 vCPUs (AMD EPYC).", "r²SCAN single point (12 atoms, 768 k-points): 7 s on 4 vCPUs (AMD EPYC).", "Together these used 3.2 vCPU-minutes."]}}